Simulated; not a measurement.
{"formula": "Ba2Sr3As4", "space_group": "P2_1/c", "property": "point defect", "of": {"defect": "C on As's site", "site": ["As", "4e", 0.003, 0.1085, 0.6097]}, "method": {"name": "r²SCAN+rVV10 supercell at one k-point, searched from several starting structures in PBEsol, corrected for its size, and set against HSE06's band edges", "program": "VASP 6.6.1, with our DFT code for the band edges and the permittivity, and pydefect 0.10.1 for the correction", "known_error": "Twenty-four acceptors' levels were 0.26 eV from measured ones on average, and mostly too deep; formation energies were 0.5 eV off for Schottky and Frenkel pairs, nearly all in halides, and a like calculation of neutral oxygen vacancies was 0.8 eV off."}, "caution": "Some of these results are doubtful; see the notes after them.", "values": {"host_band_gap_eV": 1.29, "stable_charges": [1, 0, -1], "transition_levels": [{"charges": "+1/0", "above_valence_band_eV": 0.57, "below_conduction_band_eV": 0.72}, {"charges": "0/-1", "above_valence_band_eV": 0.97, "below_conduction_band_eV": 0.32}], "formation_energy_with_fermi_level_at_valence_band_top_eV": {"+2": 3.09, "+1": 2.83, "0": 3.4, "-1": 4.38}, "formation_energy_with_fermi_level_in_mid_gap_eV": 3.4, "growth_for_these_energies": {"favours_the_defect": "most", "chemical_potentials_from_elements_at_0_K_eV": {"C": 0.0, "As": -1.62}, "in_equilibrium_with": ["elemental C", "solid Ba₅As₄ (structure by analogy)", "solid Sr₃As₂ (structure by analogy)"]}, "unpaired_electrons": {"+1": 2, "0": 1, "-1": 0}, "capture_of_a_carrier": {"charge_before": -1, "captures": "hole", "zero_phonon_line_eV": 0.97, "relaxation_energy_eV": 0.29, "mean_phonon_energy_meV": 25, "huang_rhys_factor": 11.9, "classical_barrier_to_nonradiative_capture_eV": 0.39, "emission_peak_if_radiative_eV": 0.68, "emission_width_at_300_K_eV": 0.3}}, "structure": {"cell": {"a": 8.911, "b": 8.352, "c": 8.284, "beta": 114.13}, "sites": [["Ba", "4e", 0.3058, 0.1785, 0.4529], ["Sr", "2a", 0, 0, 0], ["Sr", "4e", 0.2854, 0.6516, 0.288], ["As", "4e", 0.003, 0.1085, 0.6097], ["As", "4e", 0.3954, 0.5349, 0.6785]], "relaxed_in": "r²SCAN+rVV10", "starting_structure": "a guess, made by putting other elements into another crystal's structure, and relaxing or resizing it with learned potentials"}, "ground_state": {"method": "r²SCAN+rVV10", "program": "our DFT code", "energy_above_hull_meV_per_atom": 0, "magnetic_order": "none"}, "notes_on_the_results": {"notes": ["Charges from +3 to −1 were calculated, in a supercell of 54 atoms whose images lie 11.8 Å apart. There, at one k-point, VASP relaxed 17 defect structures with PBEsol, and then, with r²SCAN+rVV10, the best at each charge that the defect held. A relaxation stops, often at its first step in the second functional, once it is predicted to gain under 4 meV more in the first or 8 meV in the second, and that gain is counted. One that runs out of steps may have up to 50 meV left. The size correction (after Kumagai and Oba) uses a static permittivity of 18 to 21 by axis. Of two sites it is on the one that is lowest at a charge of −1, by 0.57 eV in PBEsol. Its other charges were started only there, and on another site its levels may differ.", "Aligned by the mean electrostatic potential, HSE06's valence-band top lies 0.22 eV below r²SCAN+rVV10's, and its conduction-band bottom 0.16 eV above r²SCAN+rVV10's, whose gap is 0.91 eV with the supercell's settings. Unless it is said below, a deep level stays put while those edges move, so its depth changes by that edge's shift.", "At a charge of −1, it has 1 As at 2.05 Å, where As had 1 As at 2.55 Å, and lies 0.9 Å off the site. At a charge of 0, with one unpaired electron and 67% of the atoms' spin on one C, it has 1 As at 1.97 Å, where As had 1 As at 2.55 Å, and lies 1.1 Å off the site. At a charge of +1, with two unpaired electrons and 64% of the atoms' spin on one C, it has 1 As at 1.92 Å, where As had 1 As at 2.55 Å, and lies 1.0 Å off the site.", "At a charge of −1 the defect can capture a hole from the valence-band top, which frees 0.97 eV. The atoms then move, by 3.2 amu^½ Å in mass-weighted distance, and give 0.29 eV to phonons, so the emission peaks at 0.68 eV. Of that relaxation, 0.11 eV is the correction for the cell's size, mostly for the ions' polarisation beyond it. The motion and its forces are only those within the cell. By the forces that set off that motion, the phonons' mean energy is 25 meV, and so the Huang–Rhys factor is 12. That makes the band 0.20 eV wide at half its height in the cold, and 0.30 eV at 300 K. The two states' parabolas cross 0.39 eV up, which is the classical barrier to capture without light. Any error in HSE06's gap passes into these energies. Stiff modes rule the phonons' mean energy, so the Huang–Rhys factor is a lower bound. In our tests in GaN, this method's emission peaks were 0.15 to 0.9 eV too low.", "These numbers aren't settled, and are only for information. With the Fermi level at the valence-band top, the formation energy came out at 3.29 eV at a charge of +3.", "At a charge of +2, where it isn't stable, the last carriers may be the band's own, which only so small a cell holds near the defect. By this method, the last electron at a charge of −1 is bound hardly more deeply, if at all, than one that traps itself in the perfect crystal, which gains 0.33 eV with its self-interaction avoided. So it may belong or pass to the host, and that charge may not be stable. Each charge's spin was chosen in PBEsol, at a k-point that splits degenerate levels, so a higher one may be the true one. Only the nearest neighbours are listed, so longer bonds may be left out.", "The remaining notes are on the crystal's structure and ground state.", "At its size, the gap in r²SCAN+rVV10 is typically 20 to 40% too narrow, by our tests, and can be under half the real one."]}, "run_times": {"this_property": ["Our DFT code, r²SCAN single point (18 atoms, 16 k-points): 13 s on 4 vCPUs (Intel Xeon).", "Our DFT code, r²SCAN single point (18 atoms, 72 k-points): 20 s on 16 vCPUs (Intel Xeon).", "Our DFT code, r²SCAN single point with band energies, 4 runs (18 atoms, 16 k-points): from 10 s (bands at 20 k-points) to 20 s (bands at 55 k-points) on 16 vCPUs (Intel Xeon), summing to 61 s.", "Our DFT code, r²SCAN single point with band energies, 3 runs (18 atoms): from 24 s (16 k-points, bands at 5 k-points) to 43 s (36 k-points, bands at 4 k-points) on 4 vCPUs (Intel Xeon), summing to 92 s.", "Our DFT code, HSE06 single point with band energies (18 atoms, 36 k-points, bands at 7 k-points): 10 min on 32 vCPUs (Intel Xeon).", "Our DFT code, r²SCAN DFPT Γ-point phonons, permittivity and Born charges with their ground state (18 atoms, 40 k-points, 192-point k-mesh for the field's response in a reduced basis): 27 min on 16 vCPUs (Intel Xeon).", "pydefect, finite-size charge corrections, 19 runs: 2 to 3 s each on 4 vCPUs (AMD EPYC), summing to 39 s.", "Its runs, timed or not, include those on the perfect crystal, and any on an element, but not those behind its hull of competing phases."]}}